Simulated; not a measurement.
{"formula": "MoCo3Ga2", "space_group": "P4/mmm", "property": "plasma frequency and Fermi velocity", "method": {"name": "r²SCAN", "program": "The DFT code and BoltzTraP2 26.3.1", "known_error": "In our tests on 28 metals, its plasma frequencies missed the measured ones by 13% in the median and were mostly too high, most of all in the magnets Fe and FeSn, at 1.7 and 2.6 times the measured."}, "notes": ["BoltzTraP2 interpolated the bands from 157 irreducible k-points. The sums over the Fermi surface are at 300 K, without spin–orbit coupling. The plasma frequency is Drude's, unscreened. All electrons are taken to have one mean free path λ, which isn't calculated. Correlations that make electrons heavier are left out.", "These are the figures of the magnetic order that is given, and can change much with that order.", "The remaining notes are on the crystal's structure and ground state.", "r²SCAN puts the magnetic metals Cr, Fe and Co too low in energy beside many of their compounds, so one that has been made can seem unstable, most of all where that element is among its competing phases.", "r²SCAN can give a metal moments that are too large, or that the real one lacks, and can choose the wrong order."], "values": {"plasma_frequency_eV": 4.11, "rms_fermi_velocity_1e5_m_per_s": 4.36, "resistivity_times_mean_free_path_1e-16_ohm_m2": 14.2, "lowest_plasma_frequency_eV": 2.89, "highest_plasma_frequency_eV": 4.6, "resistivity_times_mean_free_path_along_best_axis_1e-16_ohm_m2": 11.7, "resistivity_times_mean_free_path_along_worst_axis_1e-16_ohm_m2": 24.6}, "structure": {"cell": {"a": 2.783, "c": 9.476}, "sites": [["Mo", "1a", 0, 0, 0], ["Co", "1d", 0.5, 0.5, 0.5], ["Co", "2h", 0.5, 0.5, 0.1813], ["Ga", "2g", 0, 0, 0.3425]], "relaxed_in": "r²SCAN", "starting_structure": "a calculated one from the Alexandria database"}, "ground_state": {"method": "r²SCAN", "program": "dft", "energy_above_hull_meV_per_atom": 49, "magnetic_order": "antiferromagnetic"}, "notes_on_the_results": {"notes": ["The plasma frequency is 4.60 eV in the ab plane and 2.89 along c, with a root mean square of 4.11. On their own k-mesh, these sums have 0.42 states per eV and atom at the Fermi level.", "The resistivity times λ is 11.7 × 10⁻¹⁶ Ω m² in the ab plane and 24.6 along c, with a harmonic mean of 14.2."]}, "run_times": {"this_property": ["r²SCAN single point with band energies, 3 runs (12 atoms, 784 k-points, spin-polarised): from 22 s (bands at 65 k-points) to 43 s (bands at 320 k-points) on 16 vCPUs (AMD EPYC), summing to 88 s.", "BoltzTraP2, band interpolation and Boltzmann transport, 2 runs (12 atoms, 18 bands): 6 s (65 irreducible k-points) and 9 s (157 irreducible k-points) on 4 vCPUs (AMD EPYC).", "Together these used 24 vCPU-minutes."]}}